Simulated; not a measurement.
{"formula": "Cs2Mg(SeO4)2·6H2O", "space_group": "P2_1/c", "property": "spin–orbit splittings at the band edges", "method": {"name": "r²SCAN with spin–orbit coupling", "program": "dft", "known_error": "In our tests on 11 semiconductors with no atom heavier than tellurium, r²SCAN's split-off energies were typically 5% under the measured ones (in Carrier and Wei, arXiv:cond-mat/0403409), while its gaps are usually too narrow, and its spin splittings have had only one test against measurement (Sakano et al., arXiv:1205.3005)."}, "notes": ["The bands, and so the gap, were made self-consistent with spin–orbit coupling, with no atom moved.", "The crystal has an inversion, which with time reversal keeps every level twofold, so no band's spins are split.", "Coordinates of k are in the reciprocal axes of the conventional cell.", "The remaining notes are on the crystal's structure and ground state.", "The gap in r²SCAN is typically 20 to 30% too narrow, by our tests."], "structure": {"cell": {"a": 6.476, "b": 12.998, "c": 9.48, "beta": 106.08}, "sites": [["Cs", "4e", 0.3479, 0.1486, 0.6334], ["Mg", "2a", 0, 0, 0], ["H", "4e", 0.011, 0.6799, 0.6489], ["H", "4e", 0.0741, 0.5939, 0.768], ["H", "4e", 0.0909, 0.1276, 0.2327], ["H", "4e", 0.3134, 0.0943, 0.2055], ["H", "4e", 0.3138, 0.6352, 0.5219], ["H", "4e", 0.3331, 0.5582, 0.4017], ["Se", "4e", 0.2595, 0.6447, 0.1012], ["O", "4e", 0.0067, 0.1062, 0.8347], ["O", "4e", 0.0403, 0.6859, 0.1411], ["O", "4e", 0.16, 0.1061, 0.1579], ["O", "4e", 0.1972, 0.5726, 0.9531], ["O", "4e", 0.2852, 0.5632, 0.4909], ["O", "4e", 0.4047, 0.7439, 0.0779], ["O", "4e", 0.4068, 0.5751, 0.2385]], "relaxed_in": "r²SCAN", "starting_structure": "a calculated one from the Materials Project"}, "values": {"r²SCAN_gap_without_the_coupling_eV": 4.91, "r²SCAN_gap_with_the_coupling_eV": 4.91, "valence_top_at": "near k = (0.33, 0, −0.33)", "conduction_bottom_at": "Γ", "valence_spin_splitting_meV": 0, "valence_spin_splitting_coefficient_α_eV_Å": 0, "conduction_spin_splitting_meV": 0, "conduction_spin_splitting_coefficient_α_eV_Å": 0}, "ground_state": {"method": "r²SCAN", "program": "dft", "energy_above_hull_meV_per_atom": 0, "magnetic_order": "none"}, "notes_on_the_results": {"notes": ["Without the coupling, neither edge is a threefold level that lies clear of the other bands, so no split-off energy is given."]}, "run_times": {"this_property": ["r²SCAN+SOC single point with band energies (62 atoms, 12 k-points, with a search for the band edges over many further k-points): 41 s on 16 vCPUs (AMD EPYC)."]}}